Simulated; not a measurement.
{"formula": "Mn3InC", "space_group": "Pm-3m", "property": "surface energy and work function", "of": {"face": "(1 1 1)", "termination": "half a plane of C, with Mn3In at 1.18 Å beneath it as cut"}, "method": {"name": "r²SCAN on a slab", "program": "dft", "known_error": "In our r²SCAN tests on four faces of Fe and Ni, work functions were 0.25 to 1.0 eV too low, and Fe's mean surface energy matched measurement; other magnets' are untested."}, "notes": ["The slab was started in the crystal's magnetic order, and no other was tried at the face.", "The surface stress is rough: in our test on one face of a metal, it went from 0.8 to 1.9 N/m with the mesh and the thickness.", "The moments are sizes, for each element's outermost atoms, however deep those lie. Each is within a sphere whose radius is about 0.4 of its atom's shortest bond, so a change in that bond at the face changes the value by that alone.", "The cut leaves half of one plane on each side, and a face that ends in a whole plane can have very different values.", "The slab is bare and stoichiometric. A learned potential (PET-OMat) chose its cut and starting positions, from which r²SCAN relaxed it. A reconstruction may have been missed, and no other thickness was tried.", "The remaining notes are on the crystal's structure and ground state.", "r²SCAN can give a metal moments that are too large, or that the real one lacks, and can choose the wrong order.", "r²SCAN's large moments on Mn made several metals' volumes over 5% too large in our tests."], "caution": "The crystal's structure or ground state is in some doubt; see the notes after the results.", "values": {"surface_energy_J_per_m2": 1.64, "work_function_eV": 4.53, "tensile_surface_stress_averaged_over_directions_N_per_m": 1.1, "outer_atoms_move_out_from_slab_middle_A": {"C": -0.3}, "moment_within_spheres_of_topmost_atoms_μB": {"Mn": {"least": 2.84, "greatest": 3.57}}, "their_moment_within_spheres_in_the_crystal_μB": {"Mn": 3.1}}, "structure": {"cell": {"a": 4.085}, "sites": [["Mn", "3c", 0, 0.5, 0.5], ["In", "1a", 0, 0, 0], ["C", "1b", 0.5, 0.5, 0.5]], "relaxed_in": "r²SCAN", "starting_structure": "a calculated one from the Materials Project", "slab": {"atoms": 50, "thickness_A": 11.8, "surface_cell": {"a": 5.83, "b": 9.91, "gamma": 90.0}}}, "ground_state": {"method": "r²SCAN", "program": "dft", "energy_above_hull_meV_per_atom": 0, "magnetic_order": "antiferromagnetic", "kind_of_order_is_decided_in_this_method": false}, "notes_on_the_results": {"notes": ["The cut breaks 20.8 Mn–In (2.86 to 2.92 Å), 20.8 Mn–Mn (2.87 to 2.91 Å) and 10.4 Mn–C (2.00 to 2.06 Å) bonds per nm², for the two new faces together.", "Another cut of this face gives 1.72 J/m², as the mean of its two sides.", "The remaining notes are on the crystal's structure and ground state.", "The magnetic order is undecided, since the lowest states are too close to rank with confidence.", "In its magnetic order, a distortion strains the crystal by up to 1.9% and shifts atoms by up to 0.02 Å, which is averaged out in the structure that is given."]}, "run_times": {"this_property": ["The learned potential PET-OMat, first guess at the structure, which DFT may not use (10 atoms): 6 s on 4 vCPUs (Intel Xeon).", "The learned potential PET-OMat, screening and relaxations of candidate slabs, 3 runs (at most 96 atoms): from 33 s (1 face) to 2.3 min (7 faces) on 16 vCPUs (AMD EPYC), summing to 3.7 min.", "r²SCAN relaxation in a fixed cell, 6 runs (spin-polarised, cell with vacuum): from 36 s (20 atoms, 81 k-points, 5 steps) to 4.5 min (50 atoms, 28 k-points, 6 steps) on 16 vCPUs (Intel Xeon), summing to 13 min.", "r²SCAN single point, 9 runs (spin-polarised): from 21 s (10 atoms, 1,764 k-points) to 5.5 min (50 atoms, 60 k-points, cell with vacuum) on 16 vCPUs, summing to 16 min.", "Together these used 8.7 vCPU-hours.", "These runs were for 6 cuts of its faces together."]}}